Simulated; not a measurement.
{"formula": "La4SnSbO", "space_group": "Cmcm", "property": "plasma frequency and Fermi velocity", "method": {"name": "r²SCAN+rVV10", "program": "The DFT code and BoltzTraP2 26.3.1", "known_error": "In our tests on 28 metals, its plasma frequencies missed the measured ones by 13% in the median and were mostly too high, most of all in the magnets Fe and FeSn, at 1.7 and 2.6 times the measured."}, "notes": ["BoltzTraP2 interpolated the bands from 638 irreducible k-points. The sums over the Fermi surface are at 300 K, without spin–orbit coupling. The plasma frequency is Drude's, unscreened. All electrons are taken to have one mean free path λ, which isn't calculated. Correlations that make electrons heavier are left out.", "These are the figures of the magnetic order that is given, and can change much with that order.", "The remaining notes are on the crystal's structure and ground state.", "r²SCAN+rVV10 can give a metal moments that are too large, or that the real one lacks, and can choose the wrong order."], "values": {"plasma_frequency_eV": 2.23, "rms_fermi_velocity_1e5_m_per_s": 3.16, "resistivity_times_mean_free_path_1e-16_ohm_m2": 32.8, "lowest_plasma_frequency_eV": 1.67, "highest_plasma_frequency_eV": 2.63, "resistivity_times_mean_free_path_along_best_axis_1e-16_ohm_m2": 24.2, "resistivity_times_mean_free_path_along_worst_axis_1e-16_ohm_m2": 54.8, "spin_polarisation_of_current_percent": 11}, "structure": {"cell": {"a": 6.715, "b": 18.248, "c": 6.665}, "sites": [["La", "4c", 0, 0.0666, 0.25], ["La", "4c", 0, 0.423, 0.25], ["La", "8d", 0.25, 0.25, 0], ["Sn", "4c", 0, 0.8864, 0.25], ["Sb", "4c", 0, 0.6125, 0.25], ["O", "4c", 0, 0.2928, 0.25]], "relaxed_in": "r²SCAN+rVV10", "starting_structure": "a calculated one from the Alexandria database"}, "ground_state": {"method": "r²SCAN+rVV10", "program": "dft", "energy_above_hull_meV_per_atom": 41, "magnetic_order": "ferromagnetic"}, "notes_on_the_results": {"notes": ["The plasma frequency is 2.63 eV along c, 2.29 along a and 1.67 along b, with a root mean square of 2.23.", "The resistivity times λ is 24.2 × 10⁻¹⁶ Ω m² along c, 31.4 along a and 54.8 along b, with a harmonic mean of 32.8.", "The mean plasma frequency is 1.66 eV for the majority spin and 1.49 eV for the minority spin, which add in squares. In these sums the two spins have 0.35 and 0.21 states per eV and atom, with root-mean-square velocities of 2.95 and 3.47 × 10⁵ m/s. With one relaxation time, the current's spin polarisation is 11%, in favour of the majority spin."]}, "run_times": {"this_property": ["r²SCAN+rVV10 single point with band energies, 7 runs (14 atoms, 240 k-points, spin-polarised): from 44 s (bands at 42 k-points) to 2.2 min (bands at 638 k-points) on 16 vCPUs (AMD EPYC), summing to 11 min.", "BoltzTraP2, band interpolation and Boltzmann transport, 4 runs (14 atoms): from 3 s (16 bands, 42 irreducible k-points) to 8 s (17 bands, 638 irreducible k-points) on 4 vCPUs (Intel Xeon), summing to 19 s.", "Together these used 3.0 vCPU-hours."]}}